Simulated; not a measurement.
{"material": "amorphous Y₀.₆Nb₀.₄O₁.₉ on GaAs", "family": "amorphous insulators on silicon, germanium and other cubic channels", "design": {"channel": "GaAs", "host": "Y", "guest": "Nb", "share": 0.4, "nitrogen": 0}, "what": "one periodic stack of amorphous Y₀.₆Nb₀.₄O₁.₉ and GaAs(001), with two interfaces", "formula": "Ga48Nb17Y25As40O92", "method": "A stack is periodic, with two abrupt interfaces on GaAs(001), and has no native oxide, interlayer, hydrogen or fixed charge. Both of the channel's faces end in Ga. The insulator has just enough extra anions to take the electrons of the faces' cut bonds. The insulator was melted and quenched between the faces by the learned potential PET-MAD, with every mass set to 25 u, under restraints that keep the channel whole, its back bonds free of anions, the anions apart and the film unpolarised. Then r²SCAN relaxed it for up to about eight steps at one k-point, with the channel's inner planes held, and lined up the two sides by the potentials at their atoms. The insulator's edges are medians over 6 cells of the glass alone, which PET-MAD quenched and r²SCAN relaxed. They are from PBE0 with 1/ε∞ of exact exchange, in one snapshot of PET-MAD's zero-point and 300 K vibrations. The channel's edges are HSE06's at r²SCAN's lattice, with the valence edge raised as spin–orbit coupling raises r²SCAN's. The code is our DFT code, but for the channel's lattice and spin–orbit shift and the glass's ε∞, which are VASP's.", "check_against_measurements": {"summary": "This method failed its check, against internal photoemission from one group on 12 channels and photoemission from seven groups on silicon. Between channels, a change in the insulator's conduction edge over the channel's valence edge was 0.68 eV off (root mean square), where 0.5 was allowed and predicting no change gives 0.70. A change of insulator was 0.69 eV off for electrons, against 0.64, and 0.87 for holes, against 0.92. Without silica, both were about twice as far off as predicting no change. Against internal photoemission, the conduction edges of insulators other than silica lay 0.5 eV too low on silicon, on average, and 0.5 eV too high on germanium. Barriers for holes were 0.7 eV too high on average, and Al₂O₃'s and HfO₂'s on silicon 0.9 to 2.3 eV too high. Nine of the alloy channels weren't compared, SiGe among them. The channel's gap, which the barrier for electrons subtracts, is unchecked, as are the density, the permittivity and the bonds.", "properties": {}}, "caveats": ["The potential feels no long-range field, and it sets where the ions near the interface end up, and so the interface's dipole. Melting eight pairs again in r²SCAN moved their mean barriers by up to 0.7 eV, and the standard errors leave that out.", "A stack has a gap if r²SCAN gives it over 0.3 eV at its one k-point. The others are averaged in, and the mean is unsound if they are the majority.", "By our own rule, a cell is partly crystallised if its cations' strongest Bragg peak is over half a perfect crystal's. Glassy ones have 0.15 to 0.4 of it, and some lie between.", "The hybrid's gaps of these glasses can miss those of real films by about 2 eV either way. Silica's is 9.9 eV against a measured 8.9 (Afanas'ev and Stesmans, 2000)."], "this_stack": {"electron_barrier_ev": 1.09, "hole_barrier_ev": 3.365, "r2scan_gap_at_one_k_point_ev": 1.461}, "mean_of_all_stacks": {"electron_barrier_ev": 1.422, "hole_barrier_ev": 3.033, "percent_with_a_gap": 100.0}, "partly_crystallised": false, "strongest_bragg_peak_of_the_cations": 0.21, "mean_atom_of_the_channel_faces": {"bonds_to_insulator_anions": 1.938, "bonds_to_insulator_cations": 0.062, "bonds_along_the_face": 0.0, "share_with_under_four_bonds": 0.062}, "largest_force_left_ev_angstrom": 0.324, "quench_ps": 13.8, "structure_from_learned_potential": {"lattice_angstrom": [[11.336, 0.0, 0.0], [0.0, 11.336, 0.0], [0.0, 0.0, 33.385]], "sites_fractional": [["Ga", 0.0019, 0.0093, 0.4182], ["Ga", 0.2076, 0.2102, 0.4302], ["Ga", 0.9745, 0.4778, 0.4095], ["Ga", 0.2765, 0.7704, 0.426], ["Ga", 0.491, 0.9724, 0.4286], ["Ga", 0.764, 0.3006, 0.4285], ["Ga", 0.5074, 0.5222, 0.4255], ["Ga", 0.7858, 0.8008, 0.4327], ["As", 0.1318, 0.3647, 0.3821], ["As", 0.3738, 0.1223, 0.3894], ["As", 0.1347, 0.878, 0.3824], ["As", 0.3715, 0.6264, 0.3824], ["As", 0.6243, 0.3888, 0.3821], ["As", 0.8645, 0.1389, 0.3842], ["As", 0.6344, 0.877, 0.3839], ["As", 0.8736, 0.6461, 0.3846], ["Ga", 0.9966, 0.2478, 0.3394], ["Ga", 0.2565, 0.0038, 0.3404], ["Ga", 0.0057, 0.7546, 0.3401], ["Ga", 0.2516, 0.4993, 0.3396], ["Ga", 0.5007, 0.2519, 0.3426], ["Ga", 0.7513, 0.0055, 0.3404], ["Ga", 0.5041, 0.7503, 0.3409], ["Ga", 0.7514, 0.5075, 0.34], ["As", 0.125, 0.125, 0.2971], ["As", 0.375, 0.375, 0.2971], ["As", 0.125, 0.625, 0.2971], ["As", 0.375, 0.875, 0.2971], ["As", 0.625, 0.125, 0.2971], ["As", 0.875, 0.375, 0.2971], ["As", 0.625, 0.625, 0.2971], ["As", 0.875, 0.875, 0.2971], ["Ga", 0.0, 0.0, 0.2547], ["Ga", 0.25, 0.25, 0.2547], ["Ga", 0.0, 0.5, 0.2547], ["Ga", 0.25, 0.75, 0.2547], ["Ga", 0.5, 0.0, 0.2547], ["Ga", 0.75, 0.25, 0.2547], ["Ga", 0.5, 0.5, 0.2547], ["Ga", 0.75, 0.75, 0.2547], ["As", 0.125, 0.375, 0.2122], ["As", 0.375, 0.125, 0.2122], ["As", 0.125, 0.875, 0.2122], ["As", 0.375, 0.625, 0.2122], ["As", 0.625, 0.375, 0.2122], ["As", 0.875, 0.125, 0.2122], ["As", 0.625, 0.875, 0.2122], ["As", 0.875, 0.625, 0.2122], ["Ga", 0.0, 0.25, 0.1698], ["Ga", 0.25, 0.0, 0.1698], ["Ga", 0.0, 0.75, 0.1698], ["Ga", 0.25, 0.5, 0.1698], ["Ga", 0.5, 0.25, 0.1698], ["Ga", 0.75, 0.0, 0.1698], ["Ga", 0.5, 0.75, 0.1698], ["Ga", 0.75, 0.5, 0.1698], ["As", 0.125, 0.125, 0.1273], ["As", 0.375, 0.375, 0.1273], ["As", 0.125, 0.625, 0.1273], ["As", 0.375, 0.875, 0.1273], ["As", 0.625, 0.125, 0.1273], ["As", 0.875, 0.375, 0.1273], ["As", 0.625, 0.625, 0.1273], ["As", 0.875, 0.875, 0.1273], ["Ga", 0.0012, 0.9998, 0.083], ["Ga", 0.2495, 0.2522, 0.0836], ["Ga", 0.0024, 0.4991, 0.0841], ["Ga", 0.2444, 0.7512, 0.0809], ["Ga", 0.4982, 0.0045, 0.0845], ["Ga", 0.7574, 0.2443, 0.0856], ["Ga", 0.4899, 0.5117, 0.0826], ["Ga", 0.7448, 0.7552, 0.0832], ["As", 0.1174, 0.368, 0.0397], ["As", 0.3768, 0.1281, 0.0415], ["As", 0.1179, 0.879, 0.0364], ["As", 0.3708, 0.6428, 0.0344], ["As", 0.6254, 0.3694, 0.0487], ["As", 0.8899, 0.1355, 0.038], ["As", 0.6228, 0.8919, 0.0396], ["As", 0.8824, 0.6338, 0.0427], ["Ga", 0.041, 0.2208, 0.9873], ["Ga", 0.2516, 0.0098, 0.9959], ["Ga", 0.9625, 0.7819, 0.9944], ["Ga", 0.2538, 0.4824, 0.0005], ["Ga", 0.4938, 0.2697, 0.0025], ["Ga", 0.7689, 0.0069, 0.9986], ["Ga", 0.4761, 0.8178, 0.9904], ["Ga", 0.7363, 0.5113, 0.0127], ["O", 0.8295, 0.4509, 0.8082], ["Y", 0.8832, 0.123, 0.6015], ["O", 0.2283, 0.27, 0.48], ["O", 0.8899, 0.6947, 0.8225], ["O", 0.4942, 0.8449, 0.6774], ["O", 0.5825, 0.7858, 0.9438], ["O", 0.0944, 0.361, 0.8346], ["O", 0.2271, 0.5516, 0.7946], ["O", 0.448, 0.0407, 0.6219], ["O", 0.9067, 0.7957, 0.5695], ["O", 0.4278, 0.4027, 0.8014], ["O", 0.88, 0.403, 0.4426], ["Y", 0.7445, 0.2843, 0.9385], ["O", 0.6966, 0.0994, 0.6248], ["Y", 0.5559, 0.779, 0.4963], ["O", 0.214, 0.4686, 0.946], ["O", 0.4958, 0.301, 0.6296], ["Y", 0.6716, 0.9235, 0.658], ["O", 0.6644, 0.5906, 0.8274], ["Y", 0.1403, 0.8424, 0.6878], ["Nb", 0.1854, 0.2847, 0.6035], ["O", 0.4614, 0.5021, 0.6741], ["O", 0.7625, 0.6595, 0.9018], ["Y", 0.3594, 0.3269, 0.6785], ["O", 0.9686, 0.9656, 0.6259], ["O", 0.6671, 0.898, 0.8498], ["O", 0.8426, 0.3188, 0.6022], ["Y", 0.4042, 0.3996, 0.9272], ["Y", 0.202, 0.0596, 0.7637], ["Y", 0.7776, 0.608, 0.7691], ["O", 0.1384, 0.7154, 0.5626], ["Y", 0.8951, 0.3848, 0.6676], ["Y", 0.3621, 0.369, 0.5146], ["O", 0.4321, 0.7736, 0.8354], ["O", 0.608, 0.5919, 0.728], ["Nb", 0.7755, 0.5168, 0.8574], ["O", 0.1152, 0.7236, 0.869], ["O", 0.0466, 0.1768, 0.7602], ["O", 0.0498, 0.7332, 0.6387], ["O", 0.4656, 0.4272, 0.467], ["O", 0.3615, 0.914, 0.9714], ["Y", 0.4668, 0.5111, 0.6013], ["O", 0.2872, 0.4021, 0.8736], ["O", 0.6419, 0.5637, 0.6328], ["O", 0.9638, 0.3176, 0.5242], ["O", 0.3003, 0.9302, 0.7132], ["O", 0.8124, 0.5199, 0.544], ["O", 0.5087, 0.3183, 0.7235], ["Nb", 0.9703, 0.7041, 0.8909], ["O", 0.5977, 0.6466, 0.5447], ["O", 0.2139, 0.7073, 0.4739], ["O", 0.8921, 0.5534, 0.6235], ["Nb", 0.1408, 0.5388, 0.7266], ["O", 0.5765, 0.9874, 0.4752], ["O", 0.5175, 0.4102, 0.5494], ["Y", 0.9669, 0.336, 0.7856], ["Nb", 0.4529, 0.2603, 0.7733], ["O", 0.5993, 0.2061, 0.7852], ["O", 0.4056, 0.8437, 0.4481], ["Y", 0.7259, 0.8994, 0.9185], ["O", 0.7965, 0.7693, 0.6557], ["O", 0.8123, 0.0515, 0.7074], ["O", 0.591, 0.624, 0.4583], ["Y", 0.4327, 0.68, 0.704], ["O", 0.7477, 0.7956, 0.4868], ["Nb", 0.4544, 0.9598, 0.7284], ["O", 0.4769, 0.7983, 0.7539], ["Nb", 0.8234, 0.8506, 0.8236], ["O", 0.9685, 0.292, 0.9426], ["O", 0.8867, 0.8561, 0.8807], ["O", 0.2659, 0.242, 0.5577], ["O", 0.0691, 0.5098, 0.6753], ["O", 0.9114, 0.9045, 0.4473], ["O", 0.9494, 0.5337, 0.8831], ["Nb", 0.5502, 0.844, 0.8077], ["O", 0.306, 0.5446, 0.5408], ["O", 0.7055, 0.793, 0.7824], ["O", 0.0086, 0.4979, 0.7559], ["Nb", 0.921, 0.4141, 0.5654], ["Y", 0.1717, 0.5878, 0.6174], ["Nb", 0.262, 0.6967, 0.5272], ["Y", 0.2444, 0.7416, 0.8205], ["O", 0.0913, 0.1047, 0.452], ["O", 0.2804, 0.2401, 0.7969], ["O", 0.0564, 0.193, 0.5839], ["O", 0.7314, 0.0741, 0.9478], ["O", 0.0679, 0.9645, 0.544], ["O", 0.3848, 0.3863, 0.9908], ["Y", 0.6829, 0.1996, 0.7243], ["Y", 0.6676, 0.1236, 0.5071], ["O", 0.2385, 0.6743, 0.7109], ["O", 0.6139, 0.8382, 0.6027], ["O", 0.9709, 0.2045, 0.6631], ["O", 0.355, 0.667, 0.6216], ["O", 0.3801, 0.1253, 0.7399], ["O", 0.4998, 0.9875, 0.7875], ["Y", 0.7421, 0.6868, 0.5881], ["O", 0.5436, 0.1603, 0.5527], ["O", 0.2421, 0.4131, 0.7247], ["O", 0.7444, 0.4736, 0.9577], ["O", 0.84, 0.8732, 0.9735], ["Nb", 0.6301, 0.4923, 0.6831], ["Nb", 0.0581, 0.8725, 0.5927], ["Y", 0.4159, 0.8481, 0.6093], ["O", 0.8642, 0.2766, 0.7304], ["O", 0.2343, 0.2091, 0.6484], ["Nb", 0.6403, 0.619, 0.9415], ["O", 0.0003, 0.7134, 0.9446], ["O", 0.9001, 0.9595, 0.7978], ["O", 0.08, 0.4339, 0.5879], ["Nb", 0.9136, 0.6637, 0.6689], ["O", 0.6925, 0.2864, 0.4774], ["O", 0.2067, 0.8867, 0.6201], ["Nb", 0.5461, 0.1583, 0.6076], ["Y", 0.0989, 0.1721, 0.5182], ["O", 0.3834, 0.8001, 0.5396], ["O", 0.8142, 0.5459, 0.7003], ["O", 0.0731, 0.004, 0.7122], ["Nb", 0.9577, 0.1248, 0.7124], ["O", 0.2057, 0.8969, 0.7932], ["O", 0.8279, 0.0638, 0.5373], ["O", 0.7273, 0.3794, 0.8818], ["O", 0.1562, 0.1198, 0.9706], ["O", 0.997, 0.7157, 0.7148], ["Nb", 0.2582, 0.3994, 0.8192], ["Y", 0.6383, 0.4857, 0.5072], ["Y", 0.0842, 0.4028, 0.904], ["O", 0.5179, 0.546, 0.9171], ["O", 0.6215, 0.6233, 0.997], ["Y", 0.8944, 0.8976, 0.515], ["O", 0.2851, 0.4242, 0.6221], ["O", 0.577, 0.0449, 0.7029], ["O", 0.703, 0.3447, 0.678], ["O", 0.5514, 0.2766, 0.9497]]}, "structure_after_r2scan": {"lattice_angstrom": [[11.336, 0.0, 0.0], [0.0, 11.336, 0.0], [0.0, 0.0, 33.385]], "sites_fractional": [["Ga", 0.0014, 0.0001, 0.4188], ["Ga", 0.2028, 0.2041, 0.4304], ["Ga", 0.9695, 0.4734, 0.4122], ["Ga", 0.278, 0.7582, 0.4283], ["Ga", 0.4893, 0.9629, 0.4302], ["Ga", 0.7651, 0.2894, 0.4288], ["Ga", 0.5077, 0.5107, 0.4249], ["Ga", 0.785, 0.7946, 0.4329], ["As", 0.1277, 0.3626, 0.3836], ["As", 0.3722, 0.117, 0.3912], ["As", 0.1365, 0.8702, 0.3841], ["As", 0.3724, 0.6202, 0.3827], ["As", 0.6264, 0.3809, 0.3822], ["As", 0.8665, 0.1327, 0.3847], ["As", 0.6329, 0.8731, 0.3845], ["As", 0.8736, 0.6421, 0.385], ["Ga", 0.9954, 0.2467, 0.3395], ["Ga", 0.2551, 0.0008, 0.3413], ["Ga", 0.0052, 0.7524, 0.3402], ["Ga", 0.2488, 0.4969, 0.3398], ["Ga", 0.4984, 0.2485, 0.3427], ["Ga", 0.7491, 0.0026, 0.3404], ["Ga", 0.5026, 0.748, 0.341], ["Ga", 0.7504, 0.5049, 0.3401], ["As", 0.125, 0.125, 0.2971], ["As", 0.375, 0.375, 0.2971], ["As", 0.125, 0.625, 0.2971], ["As", 0.375, 0.875, 0.2971], ["As", 0.625, 0.125, 0.2971], ["As", 0.875, 0.375, 0.2971], ["As", 0.625, 0.625, 0.2971], ["As", 0.875, 0.875, 0.2971], ["Ga", 0.0, 0.0, 0.2547], ["Ga", 0.25, 0.25, 0.2547], ["Ga", 0.0, 0.5, 0.2547], ["Ga", 0.25, 0.75, 0.2547], ["Ga", 0.5, 0.0, 0.2547], ["Ga", 0.75, 0.25, 0.2547], ["Ga", 0.5, 0.5, 0.2547], ["Ga", 0.75, 0.75, 0.2547], ["As", 0.125, 0.375, 0.2122], ["As", 0.375, 0.125, 0.2122], ["As", 0.125, 0.875, 0.2122], ["As", 0.375, 0.625, 0.2122], ["As", 0.625, 0.375, 0.2122], ["As", 0.875, 0.125, 0.2122], ["As", 0.625, 0.875, 0.2122], ["As", 0.875, 0.625, 0.2122], ["Ga", 0.0, 0.25, 0.1698], ["Ga", 0.25, 0.0, 0.1698], ["Ga", 0.0, 0.75, 0.1698], ["Ga", 0.25, 0.5, 0.1698], ["Ga", 0.5, 0.25, 0.1698], ["Ga", 0.75, 0.0, 0.1698], ["Ga", 0.5, 0.75, 0.1698], ["Ga", 0.75, 0.5, 0.1698], ["As", 0.125, 0.125, 0.1273], ["As", 0.375, 0.375, 0.1273], ["As", 0.125, 0.625, 0.1273], ["As", 0.375, 0.875, 0.1273], ["As", 0.625, 0.125, 0.1273], ["As", 0.875, 0.375, 0.1273], ["As", 0.625, 0.625, 0.1273], ["As", 0.875, 0.875, 0.1273], ["Ga", 0.0006, 0.9981, 0.0826], ["Ga", 0.249, 0.2518, 0.0838], ["Ga", 0.0025, 0.4982, 0.0843], ["Ga", 0.2444, 0.7502, 0.0805], ["Ga", 0.4997, 0.0028, 0.0843], ["Ga", 0.7572, 0.2433, 0.0856], ["Ga", 0.4894, 0.5113, 0.0824], ["Ga", 0.7453, 0.7539, 0.0828], ["As", 0.1139, 0.3647, 0.0403], ["As", 0.3746, 0.1253, 0.0422], ["As", 0.1143, 0.8738, 0.0362], ["As", 0.37, 0.6392, 0.0338], ["As", 0.6228, 0.3664, 0.049], ["As", 0.8844, 0.1302, 0.0377], ["As", 0.6227, 0.8876, 0.0392], ["As", 0.8811, 0.6294, 0.0425], ["Ga", 0.0346, 0.2147, 0.9889], ["Ga", 0.2484, 0.006, 0.9973], ["Ga", 0.9596, 0.7728, 0.9931], ["Ga", 0.2508, 0.4775, 0.0007], ["Ga", 0.4905, 0.2668, 0.0031], ["Ga", 0.7663, 0.9998, 0.9965], ["Ga", 0.4741, 0.8121, 0.9911], ["Ga", 0.7353, 0.5058, 0.0128], ["O", 0.8119, 0.4418, 0.8063], ["Y", 0.8865, 0.0858, 0.6051], ["O", 0.2211, 0.2626, 0.4809], ["O", 0.8898, 0.6682, 0.8246], ["O", 0.4935, 0.7999, 0.6847], ["O", 0.5816, 0.7797, 0.9446], ["O", 0.0752, 0.3322, 0.8368], ["O", 0.2066, 0.5106, 0.7908], ["O", 0.4496, 0.0026, 0.6243], ["O", 0.9133, 0.7645, 0.5708], ["O", 0.4078, 0.3627, 0.8022], ["O", 0.87, 0.4025, 0.4449], ["Y", 0.7364, 0.2776, 0.9375], ["O", 0.6998, 0.0608, 0.631], ["Y", 0.5586, 0.7617, 0.4958], ["O", 0.2084, 0.4572, 0.9463], ["O", 0.4986, 0.2606, 0.6291], ["Y", 0.6689, 0.884, 0.6656], ["O", 0.6421, 0.6013, 0.8306], ["Y", 0.1409, 0.8104, 0.6894], ["Nb", 0.1855, 0.2549, 0.6028], ["O", 0.4698, 0.4557, 0.6768], ["O", 0.755, 0.6507, 0.9024], ["Y", 0.3602, 0.2896, 0.6772], ["O", 0.9782, 0.929, 0.6284], ["O", 0.6675, 0.8511, 0.8482], ["O", 0.8477, 0.284, 0.6092], ["Y", 0.3958, 0.3903, 0.9272], ["Y", 0.1856, 0.0113, 0.7715], ["Y", 0.8252, 0.5905, 0.7615], ["O", 0.1461, 0.679, 0.5668], ["Y", 0.894, 0.3349, 0.675], ["Y", 0.369, 0.3437, 0.5133], ["O", 0.4297, 0.7282, 0.8431], ["O", 0.6162, 0.5671, 0.7255], ["Nb", 0.7644, 0.5143, 0.8554], ["O", 0.1159, 0.6752, 0.8703], ["O", 0.0349, 0.1409, 0.7651], ["O", 0.0527, 0.6963, 0.6419], ["O", 0.4668, 0.4146, 0.4668], ["O", 0.3593, 0.9099, 0.9735], ["Y", 0.4708, 0.4706, 0.6016], ["O", 0.2735, 0.3808, 0.8734], ["O", 0.6439, 0.5285, 0.6303], ["O", 0.958, 0.2934, 0.5287], ["O", 0.2924, 0.8791, 0.722], ["O", 0.8074, 0.4866, 0.5476], ["O", 0.4813, 0.2493, 0.727], ["Nb", 0.9659, 0.685, 0.8894], ["O", 0.6033, 0.6264, 0.5435], ["O", 0.2229, 0.684, 0.4764], ["O", 0.8925, 0.5227, 0.6212], ["Nb", 0.1347, 0.4947, 0.7283], ["O", 0.5784, 0.9733, 0.4766], ["O", 0.5269, 0.3802, 0.5486], ["Y", 0.9401, 0.2951, 0.7908], ["Nb", 0.4361, 0.2113, 0.7791], ["O", 0.5858, 0.1684, 0.7915], ["O", 0.4043, 0.8351, 0.4507], ["Y", 0.7277, 0.8836, 0.9164], ["O", 0.7997, 0.7322, 0.6585], ["O", 0.7951, 0.0033, 0.7123], ["O", 0.5913, 0.6101, 0.4586], ["Y", 0.425, 0.6324, 0.7045], ["O", 0.7507, 0.7798, 0.4876], ["Nb", 0.4517, 0.9052, 0.7376], ["O", 0.4544, 0.7255, 0.7619], ["Nb", 0.8183, 0.8285, 0.8202], ["O", 0.9596, 0.2842, 0.9441], ["O", 0.8898, 0.8379, 0.8779], ["O", 0.2666, 0.2162, 0.5568], ["O", 0.0598, 0.4695, 0.6759], ["O", 0.9084, 0.8996, 0.4491], ["O", 0.9302, 0.5144, 0.8839], ["Nb", 0.5551, 0.7541, 0.8109], ["O", 0.3164, 0.5142, 0.5436], ["O", 0.7253, 0.7563, 0.7772], ["O", 0.9943, 0.4401, 0.7536], ["Nb", 0.9166, 0.3866, 0.5712], ["Y", 0.1797, 0.5534, 0.6218], ["Nb", 0.2677, 0.6652, 0.5295], ["Y", 0.2466, 0.6964, 0.8228], ["O", 0.0899, 0.0949, 0.4531], ["O", 0.2599, 0.2006, 0.8018], ["O", 0.0564, 0.1614, 0.5857], ["O", 0.7296, 0.0644, 0.9455], ["O", 0.0763, 0.9295, 0.5467], ["O", 0.3814, 0.3822, 0.9912], ["Y", 0.6641, 0.1557, 0.729], ["Y", 0.6807, 0.1025, 0.5068], ["O", 0.2247, 0.6295, 0.7086], ["O", 0.6148, 0.8037, 0.6088], ["O", 0.9612, 0.1529, 0.6711], ["O", 0.3648, 0.6286, 0.629], ["O", 0.3742, 0.0558, 0.7583], ["O", 0.5269, 0.9115, 0.7887], ["Y", 0.741, 0.6575, 0.5881], ["O", 0.5611, 0.1217, 0.5554], ["O", 0.2368, 0.3732, 0.7224], ["O", 0.7375, 0.4644, 0.9582], ["O", 0.8393, 0.8663, 0.9727], ["Nb", 0.6391, 0.466, 0.6827], ["Nb", 0.0639, 0.837, 0.5936], ["Y", 0.4198, 0.8098, 0.613], ["O", 0.8454, 0.2265, 0.7369], ["O", 0.2291, 0.1781, 0.6484], ["Nb", 0.6333, 0.6112, 0.9424], ["O", 0.9924, 0.7, 0.9434], ["O", 0.8851, 0.9496, 0.7963], ["O", 0.0824, 0.4035, 0.5906], ["Nb", 0.9168, 0.6232, 0.667], ["O", 0.6935, 0.2678, 0.4778], ["O", 0.2112, 0.8458, 0.6242], ["Nb", 0.5527, 0.1165, 0.6098], ["Y", 0.0974, 0.1572, 0.5177], ["O", 0.3866, 0.7682, 0.5437], ["O", 0.8171, 0.5045, 0.6981], ["O", 0.0577, 0.9543, 0.7204], ["Nb", 0.9412, 0.0753, 0.7205], ["O", 0.1902, 0.8531, 0.8023], ["O", 0.8353, 0.0347, 0.5405], ["O", 0.7151, 0.3797, 0.8806], ["O", 0.1527, 0.1171, 0.9726], ["O", 0.9795, 0.6644, 0.7199], ["Nb", 0.2389, 0.3616, 0.82], ["Y", 0.6424, 0.4654, 0.5053], ["Y", 0.0736, 0.393, 0.9058], ["O", 0.5056, 0.5405, 0.92], ["O", 0.6223, 0.6197, 0.9979], ["Y", 0.9017, 0.8715, 0.516], ["O", 0.2907, 0.3907, 0.6228], ["O", 0.5593, 0.0014, 0.7088], ["O", 0.6933, 0.3097, 0.685], ["O", 0.5453, 0.2697, 0.9497]]}, "definitions": "The barrier for holes is the channel's valence edge less the insulator's, and that for electrons is the insulator's conduction edge less the channel's. By our own rule, the glass's valence edge passes over one filled level for every 20 anions, which in oxides usually puts it 0.2 to 0.7 eV under the highest, and with nitrogen can put it further. Its conduction edge passes over up to as many empty levels that are spread over fewer than ten atoms.", "run_times": ["r²SCAN and HSE06 on the channel's crystal in our DFT code (8 atoms): 46 s on 16 vCPUs (Intel Xeon).", "melt, quench and vibrations of the glass with PET-MAD, 6 runs (99 atoms): 999 to 1,893 s each on 4 vCPUs (AMD EPYC, Intel Xeon).", "r²SCAN relaxation of the glass in our DFT code, 6 runs (99 atoms): 93 to 601 s each on 16 vCPUs (AMD EPYC, Intel Xeon).", "levels of the glass in our DFT code, once with HSE06 and twice with dielectric-dependent PBE0, 6 runs (99 atoms): 321 to 788 s each on 16 vCPUs (AMD EPYC, Intel Xeon).", "melt and quench of the insulator on the channel with PET-MAD, 10 runs (222 atoms): 497 to 1,052 s each on 16 vCPUs (AMD EPYC, Intel Xeon).", "r²SCAN relaxation of the stack in our DFT code, 10 runs (222 atoms): 207 to 585 s each on 16 vCPUs (AMD EPYC, Intel Xeon)."]}